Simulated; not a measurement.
{"formula": "Li2PaWO6", "space_group": "P-1", "property": "electric field gradients and quadrupole couplings", "method": {"name": "r²SCAN", "program": "dft", "known_error": "In our tests on 74 crystals, none a known magnet or with a U, 83 quadrupole couplings lay typically 10% from the measured ones, but small ones can be far off, and in four salts with nearly degenerate d orbitals Fe's Mössbauer splittings were mostly 1.6 to 3 times too large."}, "notes": ["The gradients are for atoms at rest. Vzz is the tensor's principal value of largest size. A coupling is the size of eQVzz/h, for the isotope's tabulated quadrupole moment Q (Stone, IAEA, INDC(NDS)-0833, 2021). A site's number counts its element's sites in the structure's order.", "Spin–orbit coupling is left out, which can move the gradients at and beside Pa and W. In our tests it moved some heavy elements' by next to nothing, and Bi's in Bi₂Se₃ by over half.", "We haven't compared a gradient at W with measurement, so the known error doesn't cover it.", "The gradients are those of the magnetic state, whose order, uneven filling of the orbitals or slight distortion can give a site a gradient or an asymmetry that the structure's symmetry forbids. Where it makes a site's atoms differ, the largest is given. An NQR line leaves out the hyperfine field of that order, which would split it.", "The remaining notes are on the crystal's structure and ground state.", "Few compounds of Pa have been made, so a missing competing phase is likelier than usual.", "Without a U, r²SCAN can turn an insulating oxide or halide with moments into a metal.", "The magnetic orders were compared without spin–orbit coupling, which is strong on W, and can change which is lowest.", "r²SCAN can give a metal moments that are too large, or that the real one lacks, and can choose the wrong order."], "caution": "Some of these results are doubtful; see the notes after them.", "values": {"sites": {"Li": {"Vzz_1e21_V_per_m2": 0.17, "asymmetry": 0.19, "Vzz_axis": "at 72° to its shortest bond (to O)", "isotope": "7Li", "quadrupole_coupling_size_MHz": 0.161, "highest_NQR_line_MHz": 0.081}, "Pa": {"Vzz_1e21_V_per_m2": null}, "W": {"Vzz_1e21_V_per_m2": 9.23, "asymmetry": 0.68}, "O1": {"Vzz_1e21_V_per_m2": 2.62, "asymmetry": 0.22, "isotope": "17O", "quadrupole_coupling_size_MHz": 1.62, "highest_NQR_line_MHz": 0.482}, "O2": {"Vzz_1e21_V_per_m2": -0.81, "asymmetry": 0.93, "isotope": "17O", "quadrupole_coupling_size_MHz": 0.501, "highest_NQR_line_MHz": 0.134}, "O3": {"Vzz_1e21_V_per_m2": 2.54, "asymmetry": 0.64, "isotope": "17O", "quadrupole_coupling_size_MHz": 1.57, "highest_NQR_line_MHz": 0.441}}}, "structure": {"cell": {"a": 5.155, "b": 5.185, "c": 5.842, "alpha": 64.39, "beta": 63.99, "gamma": 60.32}, "sites": [["Li", "2i", 0.2102, 0.197, 0.3852], ["Pa", "1a", 0, 0, 0], ["W", "1h", 0.5, 0.5, 0.5], ["O", "2i", 0.1232, 0.7597, 0.7217], ["O", "2i", 0.2616, 0.5902, 0.2812], ["O", "2i", 0.3924, 0.1297, 0.7259]], "relaxed_in": "r²SCAN", "starting_structure": "a calculated one from the Alexandria database"}, "ground_state": {"method": "r²SCAN", "program": "dft", "energy_above_hull_meV_per_atom": 103, "magnetic_order": "ferromagnetic"}, "notes_on_the_results": {"notes": ["In 10²¹ V/m², Vzz comes out as −54.8 (asymmetry 0.39) at Pa. That isn't given as a value, since the f shell may be partly filled, and this calculation can't be relied on for which of its orbitals are filled.", "At W, O1, O2 and O3, a coarser mesh of k-points may change the gradient by up to a quarter, or by 0.04 × 10²¹ V/m² where it is small.", "Where the asymmetry is near 1, Vzz's sign and axis say little."]}, "run_times": {"this_property": ["r²SCAN single point with electric field gradients, 2 runs (10 atoms, spin-polarised): 3.5 min (1,716 k-points) and 4.3 min (3,584 k-points) on 16 vCPUs (Intel Xeon)."]}}